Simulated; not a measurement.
{"formula": "Sr(PF6)2", "space_group": "P-4m2", "property": "piezoelectric response", "method": {"name": "r²SCAN+rVV10, from the Berry phases and stresses of strained cells, the Born charges and the vibrations at Γ, at 0 K, with the response to a field in r²SCAN", "program": "dft", "known_error": "In our tests of r²SCAN on three crystals like wurtzite, d₃₃ was 2 to 20% from the measured one, and a soft crystal's coefficients, or those whose electrons' and atoms' parts largely cancel, can be much further off."}, "notes": ["The coefficients are the independent ones of one domain, in Voigt's notation, with x along a and y in the plane of a and b. e is for a held strain, and d for a free crystal. Both change sign in the inverted crystal.", "The remaining notes are on the crystal's structure and ground state.", "The gap of a halide in r²SCAN+rVV10 is typically 25 to 35% too narrow, by our tests."], "caution": "Some of these results are doubtful; see the notes after them.", "values": {"largest_longitudinal_e_C_per_m2": null, "largest_longitudinal_d_pC_per_N": null, "largest_shear_d_pC_per_N": null, "size_of_hydrostatic_d_pC_per_N": null, "largest_longitudinal_g_mV_m_per_N": null, "largest_thickness_coupling_k2_percent": null, "largest_shear_thickness_coupling_k2_percent": null, "largest_clamped_film_e31f_C_per_m2": null, "largest_harvesting_figure_GPa": null, "e_C_per_m2": null, "d_pC_per_N": null}, "structure": {"cell": {"a": 5.287, "c": 7.304}, "sites": [["Sr", "1a", 0, 0, 0], ["P", "2g", 0, 0.5, 0.2646], ["F", "2g", 0, 0.5, 0.0315], ["F", "2g", 0, 0.5, 0.4773], ["F", "8l", 0.2143, 0.2824, 0.2514]], "relaxed_in": "r²SCAN+rVV10", "starting_structure": "a calculated one, made by putting other elements into a structure from the Materials Project or the Crystallography Open Database and relaxing it with the learned potential PET-OMat"}, "ground_state": {"method": "r²SCAN+rVV10", "program": "dft", "energy_above_hull_meV_per_atom": 3, "magnetic_order": "none"}, "notes_on_the_results": {"notes": ["The numbers that follow are only as calculated, and are too unsure to count as results. A small error in the forces would change the coefficients e by more than a quarter, mostly through the vibration at 20 cm⁻¹. That vibration's kinetic energy is 89% F.", "Piezoelectric stress coefficients, with x along a and y in the plane of a and b: e₁₅ = −0.17 and e₃₁ = −0.05 C/m². Strain coefficients, for a free crystal, as calculated but too unsure to count: d₁₅ = −17.9 and d₃₁ = −2.4 pC/N.", "Elastic constants, with the atoms free and no field: C₁₁ = 31.0, C₁₂ = 8.9, C₁₃ = 14.9, C₃₃ = 19.8, C₄₄ = 9.5 and C₆₆ = 2.3 GPa.", "The longitudinal e is largest in size along (x, y, z) = (0.82, 0.00, 0.58), at −0.15 C/m². Of that, +0.06 comes from the electrons with the atoms held, and −0.21 from the atoms' shifts, which follow the vibration at 147 cm⁻¹ (62% Sr and 33% F, by kinetic energy).", "The coupling k² of a plate's longitudinal thickness vibration is too unsure to count as a result, since a strain or a vibration is so soft that a small error in its stiffness would change it by more than a quarter. A shear thickness vibration's k² is too unsure to count as a result, since a small error in the forces would change it by more than a quarter.", "A clamped film's transverse coefficient e₃₁,f is too unsure to count as a result, since a small error in the forces would change it by more than a quarter.", "The strain coefficients d are too unsure to count one by one, since together they would change by more than a quarter with C₁₁, C₂₂, … C₆₆ each 1 GPa stiffer and the vibrations stiffer by their likely error. Most of that change comes from the vibrations, the lowest of which is at 20 cm⁻¹. So stiffened, the largest longitudinal d would be 4.9 pC/N, a plate's largest voltage coefficient g would be 147 mV m/N and the largest shear coefficient would be 10.5 pC/N. The crystal isn't polar, so an equal pressure on all sides gives no polarisation.", "Those oversensitive figures came out as follows: the longitudinal k² 1.9%, the shear k² 6.7%, e₃₁,f 0.17 C/m², e₃₁,f²/ε 0.7 GPa, the largest longitudinal d 7.8 pC/N, a plate's largest g 202.4 mV m/N and the largest shear coefficient 17.9 pC/N.", "The lowest vibration at Γ, at 20 cm⁻¹, is too near zero to tell whether the crystal would distort."]}, "run_times": {"this_property": ["r²SCAN+rVV10 finite-difference Γ-point phonons with their ground state (15 atoms, 54 k-points): 35 s on 16 vCPUs (AMD EPYC).", "r²SCAN DFPT permittivity and Born charges with their ground state (15 atoms, 54 k-points, further k-points of its own for the field's response): 12 s on 16 vCPUs (AMD EPYC).", "r²SCAN+rVV10 single point with Berry-phase polarisation, 5 runs (15 atoms, 100 k-points): 15 to 22 s each on 4 vCPUs, summing to 89 s.", "Together these used 18 vCPU-minutes."]}}